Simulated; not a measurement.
{"series": "Pd on Sc's site in different crystals", "what_changes": "the host, in order of its band gap", "about": "These values are gathered from the members' own records, and the series may have further members that aren't given here. A pair of members is compared in the methods that have both. The methods disagree on it if two put it in opposite orders, each by more than any stated margin, and it's otherwise too close to tell if one is within that margin. Signs are counted likewise. A percentage is null where the mean size is within the margin. Agreement between methods doesn't show that they're right.", "quantities": [{"quantity": "the donor level, at which it stops being positive, in eV below the conduction-band bottom", "methods_and_checks": ["Each member is one guest atom in a supercell at one k-point, corrected for the cell's size, and usually by a larger cell in r²SCAN, which in narrow gaps has four. With VASP its structures were searched for in PBEsol and relaxed in r²SCAN, with rVV10 where that is named. The hybrids HSE06 and DD-RSH-CAM, in our DFT code, start mainly from those and from each other's, and r²SCAN's levels are set against HSE06's band edges, so the three aren't independent. Spin–orbit coupling is left out. Where an element has several sites, members may be on different ones. A value that isn't settled is left out, and the members' own records have further doubts. On 104 measured levels r²SCAN was 14% of the gap off on average, which passed our mark. It missed on 3d metals on a site and in Ge. On 105 measured levels HSE06 was 13% of the gap off on average, which passed our mark. It missed on 3d metals on a site, on interstitials and in Ge. On 98 measured levels DD-RSH-CAM was 16% of the gap off on average, which passed our mark. It missed on 3d metals on a site, on interstitials, in Ge, on single acceptors, on interstitial hydrogen and on 3d metals. The tests of the method as it's run here weren't blind: the calculation, and our rules for which values count, were refined after results on those cases had been seen, though nothing was fitted to them. In earlier blind tests against measurement, all three passed our mark on hydrogen and missed it on single donors, and r²SCAN passed it on 3d metals and missed it on single acceptors. A level in the gap is never negative, so the tally of signs says nothing here."], "members": [{"member": "Sc2O3 (Ia-3)", "r²SCAN": 3.18, "HSE06": 3.33, "DD-RSH-CAM": 4.36}, {"member": "ScAl7N8 (Cm)", "r²SCAN": 3.71, "HSE06": 3.96, "DD-RSH-CAM": 4.34}], "agreement": {"margin": 0.05, "all methods": {"on_each_member's_sign": {"agree": 2, "disagree": 0}, "on_each_pair's_order": {"agree": 0, "disagree": 0, "too_close_to_tell": 1}}, "HSE06 against r²SCAN": {"on_each_member's_sign": {"agree": 2, "disagree": 0}, "on_each_pair's_order": {"agree": 1, "disagree": 0}, "mean_difference": 0.2, "mean_absolute_difference_as_percent_of_the_mean_size": 5.8, "mean_absolute_difference_in_changes_between_members_as_percent_of_their_mean_size": 18.9}, "DD-RSH-CAM against r²SCAN": {"on_each_member's_sign": {"agree": 2, "disagree": 0}, "on_each_pair's_order": {"agree": 0, "disagree": 0, "too_close_to_tell": 1}, "mean_difference": 0.905, "mean_absolute_difference_as_percent_of_the_mean_size": 26.3, "mean_absolute_difference_in_changes_between_members_as_percent_of_their_mean_size": 103.8}}}, {"quantity": "the acceptor level, at which it turns negative, in eV above the valence-band top", "methods_and_checks": ["Each member is one guest atom in a supercell at one k-point, corrected for the cell's size, and usually by a larger cell in r²SCAN, which in narrow gaps has four. With VASP its structures were searched for in PBEsol and relaxed in r²SCAN, with rVV10 where that is named. The hybrids HSE06 and DD-RSH-CAM, in our DFT code, start mainly from those and from each other's, and r²SCAN's levels are set against HSE06's band edges, so the three aren't independent. Spin–orbit coupling is left out. Where an element has several sites, members may be on different ones. A value that isn't settled is left out, and the members' own records have further doubts. On 104 measured levels r²SCAN was 14% of the gap off on average, which passed our mark. It missed on 3d metals on a site and in Ge. On 105 measured levels HSE06 was 13% of the gap off on average, which passed our mark. It missed on 3d metals on a site, on interstitials and in Ge. On 98 measured levels DD-RSH-CAM was 16% of the gap off on average, which passed our mark. It missed on 3d metals on a site, on interstitials, in Ge, on single acceptors, on interstitial hydrogen and on 3d metals. The tests of the method as it's run here weren't blind: the calculation, and our rules for which values count, were refined after results on those cases had been seen, though nothing was fitted to them. In earlier blind tests against measurement, all three passed our mark on hydrogen and missed it on single donors, and r²SCAN passed it on 3d metals and missed it on single acceptors. A level in the gap is never negative, so the tally of signs says nothing here."], "members": [{"member": "Sc2O3 (Ia-3)", "r²SCAN": 2.83, "HSE06": 2.69, "DD-RSH-CAM": 3.09}, {"member": "ScAl7N8 (Cm)", "r²SCAN": 3.01, "HSE06": 2.73, "DD-RSH-CAM": 3.17}], "agreement": {"margin": 0.05, "all methods": {"on_each_member's_sign": {"agree": 2, "disagree": 0}, "on_each_pair's_order": {"agree": 0, "disagree": 0, "too_close_to_tell": 1}}, "HSE06 against r²SCAN": {"on_each_member's_sign": {"agree": 2, "disagree": 0}, "on_each_pair's_order": {"agree": 0, "disagree": 0, "too_close_to_tell": 1}, "mean_difference": -0.21, "mean_absolute_difference_as_percent_of_the_mean_size": 7.2, "mean_absolute_difference_in_changes_between_members_as_percent_of_their_mean_size": 77.8}, "DD-RSH-CAM against r²SCAN": {"on_each_member's_sign": {"agree": 2, "disagree": 0}, "on_each_pair's_order": {"agree": 1, "disagree": 0}, "mean_difference": 0.21, "mean_absolute_difference_as_percent_of_the_mean_size": 7.2, "mean_absolute_difference_in_changes_between_members_as_percent_of_their_mean_size": 55.6}}}, {"quantity": "formation energy from the elements at 0 K, with the Fermi level in mid-gap, in eV", "methods_and_checks": ["The guest comes from its element at 0 K, and any atom that it replaces returns to its own, so no compound limits their chemical potentials. The Fermi level is in the middle of HSE06's gap, and each method has its own lowest charge there. The elements have r²SCAN's structures and magnetic orders in each method, but for weak moments and moves worth under 0.05 eV, and any change that r²SCAN found in a larger supercell is added in each. Unless it's noted otherwise, the r²SCAN and rev-vdW-DF2 values are VASP's, shifted by our DFT code's difference from it on single points in r²SCAN. The HSE06 value comes from the same code and supercells as its levels, with no dispersion forces. The rev-vdW-DF2 value comes from single points in VASP on r²SCAN's structures and spins, at each charge within 0.5 eV of the lowest in r²SCAN. HSE06's and rev-vdW-DF2's formation energies haven't been checked against measurements."], "members": [{"member": "Sc2O3 (Ia-3)", "note": "The charge in mid-gap is −1 in r²SCAN, −1 in HSE06, 0 in rev-vdW-DF2. HSE06's value rests on elemental Pd and Sc, and a hybrid is poorly suited to a metal with partly filled d bands.", "r²SCAN": 9.0, "HSE06": 8.88, "rev-vdW-DF2": 8.86}, {"member": "ScAl7N8 (Cm)", "note": "HSE06's value rests on elemental Pd and Sc, and a hybrid is poorly suited to a metal with partly filled d bands.", "r²SCAN": 7.18, "HSE06": 7.17, "rev-vdW-DF2": 7.09}], "agreement": {"margin": 0.1, "all methods": {"on_each_member's_sign": {"agree": 2, "disagree": 0}, "on_each_pair's_order": {"agree": 1, "disagree": 0}}, "HSE06 against r²SCAN": {"on_each_member's_sign": {"agree": 2, "disagree": 0}, "on_each_pair's_order": {"agree": 1, "disagree": 0}, "mean_difference": -0.065, "mean_absolute_difference_as_percent_of_the_mean_size": 0.8, "mean_absolute_difference_in_changes_between_members_as_percent_of_their_mean_size": 6.0}, "rev-vdW-DF2 against r²SCAN": {"on_each_member's_sign": {"agree": 2, "disagree": 0}, "on_each_pair's_order": {"agree": 1, "disagree": 0}, "mean_difference": -0.115, "mean_absolute_difference_as_percent_of_the_mean_size": 1.4, "mean_absolute_difference_in_changes_between_members_as_percent_of_their_mean_size": 2.7}}}]}